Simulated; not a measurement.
{"formula": "La6Ni3Cu", "space_group": "P2_1/m", "property": "magnetic ground state among collinear orders", "method": {"name": "r²SCAN", "program": "dft", "known_error": "On metals with no moment on V to Ni or in an f shell in our tests, it told rightly whether a magnet has a net moment or is an antiferromagnet in 4 of 7, gave moments to 7 of 18 that have no magnetic order, and made weak magnets' moments several times too large. Its competing phases and elements may have used any of our builds. Put on one zero, their energies agreed within 0.13 meV per atom in nine of ten, but about one magnetic run in fifty ended in another state."}, "notes": ["The moments are spins alone, and a site's is that within a sphere whose radius is about 0.4 of its atom's shortest bond.", "A label such as La4 counts that element's sites, in the structure's order."], "caution": "Some of these results are doubtful; see the notes after them.", "values": {"magnetic_order": "ferromagnetic", "kind_of_order_is_decided_in_this_method": false, "net_moment_μB_per_formula_unit": 0.59, "magnetisation_T": 0.025, "site_moments_μB": {"La4": 0.04, "La6": 0.07, "Ni2": 0.04}, "spin_polarisation_at_fermi_level_percent": -1, "list_of_orders": [{"order": "parallel spins", "energy_meV_per_magnetic_atom": 0}, {"order": "no moments", "energy_meV_per_magnetic_atom": 4.9}]}, "structure": {"cell": {"a": 10.738, "b": 3.881, "c": 14.3, "beta": 110.71}, "sites": [["La", "2e", -0.0024, 0.25, 0.1164], ["La", "2e", 0.2771, 0.25, 0.821], ["La", "2e", 0.3227, 0.25, 0.5872], ["La", "2e", 0.3312, 0.25, 0.3294], ["La", "2e", 0.6514, 0.25, 0.9107], ["La", "2e", 0.9548, 0.25, 0.6068], ["Ni", "2e", 0.1735, 0.25, 0.9914], ["Ni", "2e", 0.5753, 0.25, 0.5215], ["Ni", "2e", 0.8382, 0.25, 0.3408], ["Cu", "2e", 0.5538, 0.25, 0.2367]], "relaxed_in": "r²SCAN", "starting_structure": "a calculated one from the Alexandria database"}, "ground_state": {"method": "r²SCAN", "program": "dft", "energy_above_hull_meV_per_atom": 55}, "notes_on_the_results": {"notes": ["By their coarse meshes of k-points, the list's energies can be several meV off.", "The polarisation is averaged over about 0.1 eV, and is negative since it favours the minority spin.", "The magnetic order is undecided, since a rougher run with opposed spins, which are slight within the atomic spheres, ended near or below parallel spins and wasn't followed up. The values are for the lowest of the other states. DFT often gives a metal weak moments that the real one lacks, so this one's may not be real.", "No state is clearly lower than this one, of those found from 11 collinear starts. The list's distances and energies, per magnetic atom, are from rougher runs with fewer k-points, on the structure relaxed from parallel spins. With the full k-points, and relaxed only where that promised a gain, the best other state lies 4.8 meV per magnetic atom higher. Most of the moment lies outside the spheres of the atoms that count as magnetic, so these energies aren't couplings between those atoms' spins. One rougher run, whose opposed spins are slight within the atomic spheres, ended 1.3 meV per magnetic atom above parallel spins, and isn't counted among the other states. So parallel spins may lead by less or not at all. The atoms that count as magnetic here are 1/3 of the La and 1/3 of the Ni."]}}